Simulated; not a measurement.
{"formula": "NaFe2I2Br6", "space_group": "P-1", "property": "magnetic ground state among collinear orders", "method": {"name": "r²SCAN+U+rVV10 (U = 2.5 eV on Fe)", "program": "dft", "known_error": "On oxides and halides with a U in our tests, it told rightly whether a magnet has a net moment or is an antiferromagnet in 158 of 184, missed measured ordered moments by 0.3 μB on average, and gave an order to 10 of 11 that really have none. Its competing phases and elements may have used any of our builds. Put on one zero, their energies agreed within 0.13 meV per atom in nine of ten, but about one magnetic run in fifty ended in another state."}, "notes": ["The moments are spins alone, and a site's is that within a sphere whose radius is about 0.4 of its atom's shortest bond.", "A label such as Br1 counts that element's sites, in the structure's order.", "The values with spin–orbit coupling rest on a further run, with no atom moved and the spins started along c. All the others leave it out.", "In our tests on five chlorides and bromides, the gap in r²SCAN with a U was up to 1.5 eV too narrow."], "caution": "Some of these results are doubtful; see the notes after them.", "structure": {"cell": {"a": 6.755, "b": 6.757, "c": 10.085, "alpha": 91.64, "beta": 90.65, "gamma": 119.63}, "sites": [["Na", "1a", 0, 0, 0], ["Fe", "2i", 0.3168, 0.642, 0.7615], ["I", "2i", 0.3392, 0.6114, 0.5035], ["Br", "2i", 0.0236, 0.6734, 0.1772], ["Br", "2i", 0.327, 0.986, 0.8119], ["Br", "2i", 0.3622, 0.3673, 0.1593]], "relaxed_in": "r²SCAN+U+rVV10 (U = 2.5 eV on Fe)", "starting_structure": "a calculated one from the Alexandria database"}, "values": {"magnetic_order": "antiferromagnetic", "kind_of_order_is_decided_in_this_method": true, "net_moment_μB_per_formula_unit": 0.0, "site_moments_μB": {"Fe": [3.84, -3.84], "I": [0.15, -0.15], "Br1": [0.13, -0.13], "Br3": [0.14, -0.14], "Br2": [0.13, -0.13]}, "with_spin_orbit": {"sizes_of_spin_moments_μB": {"Fe": 3.84, "I": 0.15}}, "without_it_on_the_same_k_points": {"sizes_of_spin_moments_μB": {"Fe": 3.84, "I": 0.15}}, "list_of_orders_from_another_structure_or_filling": [{"order": "spins opposed in all of the Fe–Fe pairs at 6.22 Å and none at 6.52 Å", "energy_meV_per_magnetic_atom": -0.3}, {"order": "parallel spins", "energy_meV_per_magnetic_atom": 0}, {"order": "the ground state's order (spins opposed in 2/3 of the Fe–Fe pairs at 6.22 Å and 1/3 at 6.52 Å)", "energy_meV_per_magnetic_atom": 19.0}, {"order": "spins opposed in 1/3 of the Fe–Fe pairs at 6.22 Å and 1/3 at 6.52 Å", "energy_meV_per_magnetic_atom": 19.6}]}, "ground_state": {"method": "r²SCAN+U+rVV10", "program": "dft", "energy_above_hull_meV_per_atom": 135}, "notes_on_the_results": {"notes": ["By their coarse meshes of k-points, the list's energies can be several meV off.", "The runs in the list of orders had another structure, spin state or filling of the orbitals than the ground state, so their energies don't measure the coupling of its spins.", "The crystal's relaxation began in space group P-3 with 11 atoms in the primitive cell, and didn't keep that symmetry.", "Spins are opposed in all of the Fe–Fe pairs at 6.16 Å and in none at 6.26 Å. The spins form (0 1 −1) layers 1.2 to 3.9 Å apart, two up and two down. With its spins parallel, the net moment is 9.00 μB per formula unit, which counts the spin outside the spheres too.", "This is the lowest state found from nine collinear starts. The list's distances and energies, per Fe, are from rougher runs with fewer k-points, on the structure to which parallel spins first relaxed. With the two compared states relaxed and with the full k-points, this state lies 3.6 meV per Fe below parallel spins. The order that is lowest in the list ends 105 meV per Fe above this one. It seems to lack the change of structure that this one has. So that difference may be no coupling of the spins, and the pattern of the opposed spins is in doubt. The list leaves out further states, from +24 up.", "This order ends lower than in the list, after a relaxation that strains the crystal by up to 2.6% and shifts atoms by up to 0.39 Å.", "Parallel spins gain 102 meV per Fe by a distortion that changes the crystal's symmetry, to which an opposed order led, and the comparison allows for that."]}}